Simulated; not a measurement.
{"formula": "Ag4RhF7", "space_group": "F-43m", "property": "dielectric response", "method": {"name": "r²SCAN perturbation theory, at 0 K", "program": "dft"}, "notes": ["In our tests on crystals that have gaps under 1.5 eV and no Pb or Bi, the electronic permittivity was up to 40% off.", "The indices and the reflectance, at normal incidence, hold well below the gap and above the vibrations, and the polarisability is by Clausius and Mossotti's relation.", "Tensors have x along a and y in the plane of a and b, and a Born tensor is that of the atom at its site's listed position, with a row for each direction of the field. An element's sites are numbered in the structure's order.", "The listed frequencies are harmonic, at Γ and transverse, with each degenerate set given once, and a negative one is imaginary. Stability away from Γ wasn't calculated.", "The remaining notes are on the crystal's structure and ground state.", "r²SCAN puts Cu's and Ag's filled d levels too high, so such a compound's gap is typically 1 to 2 eV too narrow, and can close."], "caution": "Some of these results are doubtful; see the notes after them.", "structure": {"cell": {"a": 9.595}, "sites": [["Ag", "16e", 0.3894, 0.3894, 0.3894], ["Rh", "4a", 0, 0, 0], ["F", "4c", 0.25, 0.25, 0.25], ["F", "24f", 0.2072, 0, 0]], "relaxed_in": "r²SCAN", "starting_structure": "a calculated one, made by putting other elements into a structure from the Materials Project or the Crystallography Open Database and relaxing it with the learned potential PET-OMat"}, "values": {"static_permittivity": null, "electronic_permittivity": 3.47, "ionic_permittivity": null, "refractive_index": 1.86, "principal_refractive_indices": [1.864, 1.864, 1.864], "birefringence": 0.0, "reflectance_below_the_gap": 0.091, "electronic_polarisability_Å3_per_formula_unit": 23.8, "static_permittivity_tensor": null, "electronic_permittivity_tensor": [[3.47, 0, 0], [0, 3.47, 0], [0, 0, 3.47]], "born_charges_e": [{"site": "Ag", "mean": 1.36, "tensor": [[1.36, -0.02, -0.02], [-0.02, 1.36, -0.02], [-0.02, -0.02, 1.36]]}, {"site": "Rh", "mean": 3.43}, {"site": "F1", "mean": -1.4}, {"site": "F2", "mean": -1.25, "tensor": [[-2.76, 0, 0], [0, -0.49, -0.13], [0, -0.13, -0.49]]}], "infrared_active_frequencies_cm-1": [45, 112, 202, 243, 292, 484], "permittivity_that_each_adds": null, "other_optical_frequencies_cm-1": [-41, 72, 105, 140, 239, 495, 539], "highest_polar_longitudinal_frequency_cm-1": 546}, "ground_state": {"method": "r²SCAN", "program": "dft", "energy_above_hull_meV_per_atom": 108, "magnetic_order": "none"}, "notes_on_the_results": {"notes": ["The least direct gap is only 0.70 eV in r²SCAN, whose gaps are usually too narrow, so the electronic permittivity and the figures that grow with it may be too large. In our tests r²SCAN's ε∞ was 7% above measurement in GaAs, but 29% in Cu₂O, whose band edge has d states.", "The static permittivity is too unsure to count as a result. A vibration at Γ is imaginary, at 41i cm⁻¹, so in r²SCAN the crystal would distort, unless zero-point motion or heat holds it. The ions' response holds only at a minimum. Moving the atoms along the vibration at 41i cm⁻¹ would lower the space group to I-4, R3 or Cm, or further, depending on how its components are combined. As calculated, the static permittivity would be 6.59.", "The lowest optical vibration's kinetic energy is 54% Ag and 46% F, and the highest one's 100% F.", "By site, the lowest vibration's kinetic energy is 54% Ag and 46% F2."], "on_the_method": {"known_error": "In our tests against measurements, in r²SCAN, electronic permittivities under 5, in transition metals' compounds, were typically 10% off (4 crystals)."}}, "run_times": {"this_property": ["r²SCAN DFPT Γ-point phonons, permittivity and Born charges with their ground state (12 atoms, 6×6×6 k-mesh, further k-points of its own for the field's response): 97 s on 16 vCPUs (AMD EPYC)."]}}